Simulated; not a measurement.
{"formula": "GaAlP2", "space_group": "P-4m2", "property": "refractive index and optical absorption", "method": {"name": "r²SCAN by independent particles, moved to HSE06's gap, without excitons, local fields, phonons or spin–orbit coupling", "program": "dft", "known_error": "In our tests on 54 crystals with direct gaps over 1.2 eV, it missed the refractive index measured below the gap by 3% on average, while Abbe numbers were about a quarter too high, and absorption near the edge was often only half the measured."}, "notes": ["The onsets share the error of HSE06's gap. In our tests on 150 semiconductors to which it gave 1 to 4 eV, HSE06 missed the measured gap by 0.3 eV on average, and was up to about 1 eV too narrow in ionic ones.", "The remaining notes are on the crystal's structure and ground state.", "The gap in r²SCAN is typically 20 to 30% too narrow, by our tests."], "values": {"refractive_index_at_long_wavelengths": 2.84, "electronic_permittivity": 8.09, "refractive_index_at_589_nm": 3.08, "refractive_index_at_589_nm_by_polarisation": {"across c": 3.07, "along c": 3.08}, "birefringence_at_long_wavelengths": 0.004, "birefringence_at_589_nm": 0.005, "abbe_number": null, "onset_of_direct_absorption_at_1_per_μm_eV": 2.64, "onset_above_band_gap_eV": 0.35, "onset_of_direct_absorption_at_10_per_μm_eV": 3.63, "direct_absorption_at_589_nm_per_μm": 0, "efficiency_of_an_ideal_solar_cell_0.5_μm_thick_by_direct_absorption_percent": 8.9}, "structure": {"cell": {"a": 3.867, "c": 5.464}, "sites": [["Ga", "1a", 0, 0, 0], ["Al", "1c", 0.5, 0.5, 0.5], ["P", "2g", 0, 0.5, 0.2501]], "relaxed_in": "r²SCAN", "starting_structure": "a calculated one from the Materials Project"}, "ground_state": {"method": "r²SCAN", "program": "dft", "energy_above_hull_meV_per_atom": 4, "magnetic_order": "none"}, "notes_on_the_results": {"notes": ["Every transition is moved up by 0.36 eV, which makes the least direct gap 2.34 eV, as in HSE06. The band gap in HSE06 is 2.28 eV, and without phonons nothing is absorbed between the two.", "The transition across r²SCAN's least direct gap, at Γ, is weak: its Kane energy 2|p|²/m is 0.06 eV, as a mean over polarisations (0.09 across c and 0.00 along c). That is summed over the 2 transitions within about 0.03 eV of the lowest. The first transition at that point whose mean Kane energy is 1 eV or more lies 0.23 eV higher.", "The polarisations' onsets lie close together: their spread, from where one reaches 1 per μm to where all do, is 0.04 eV.", "Up to 9 eV, the mean ε₂, smoothed, has a peak of 32 at 5.0 eV.", "The mean index rises by 0.2120 from 656 to 486 nm, for an Abbe number of 9.8, which doesn't count, since the crystal absorbs at or near those wavelengths.", "Sunlight (AM1.5G) offers 9.2 mA/cm² above the band gap of 2.28 eV, of which a film 500 nm thick on a mirror, with no reflection at its front, absorbs 4.9 by direct transitions. With only the radiative loss of a perfect absorber with that gap, a film's efficiency would be 8.9%."]}, "run_times": {"this_property": ["HSE06 single point with band energies (4 atoms, 108 k-points, bands at 1 k-point): 9 s on 16 vCPUs (AMD EPYC).", "r²SCAN single point with independent-particle optics, 2 runs (4 atoms, 245 k-points): 3 s (1 k-point for the optics, 8 empty bands) and 10 s (17 empty bands) on 4 vCPUs (AMD EPYC).", "Together these used 3.3 vCPU-minutes."]}}